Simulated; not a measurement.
{"formula": "LaCuAu2", "space_group": "C2/c", "property": "optical response and colour of a metal", "method": {"name": "r²SCAN", "program": "dft", "known_error": "In our tests on 21 metals, its reflectance near 633 nm missed the measured one by 4 percentage points in the median, but by 19 to 28 in copper, TiN and AuAl₂, and in an earlier test by 38 in VN."}, "notes": ["The spectrum is that of independent particles, without local fields or spin–orbit coupling. The free electrons' damping isn't calculated, but taken as 0.1 eV. The transitions between bands are smeared by 0.1 eV, and their lifetimes, which would smooth peaks and dips, are left out.", "A reflectance is a flat surface's at normal incidence, and the colour is that of its mirror reflection in daylight. They and ε are means over polarisations. The film is free-standing and has that mean ε, and the sunlight is AM1.5G. The sphere is far smaller than the wavelength, and a value for a range is a mean over photon energy.", "r²SCAN puts the filled d bands of Cu and Au too high, so any transitions from them begin too low, in a true metal by some tenths of an eV. r²SCAN misplaces the f levels of La, so the transitions from or to them are unreliable.", "The lowest plasmon is taken as the first energy at which ε₁ rises through zero with an ε₂ under 2, or under 5 if that zero is sharp. The strongest peak of energy loss can lie far higher. Over 8 eV ε₁ often grazes zero, so the plasmon can be many eV wide, and another zero could have counted. Its energy hasn't been tested against measurement."], "values": {"unscreened_plasma_energy_of_free_electrons_eV": 3.57, "least_unscreened_plasma_energy_over_polarisations_eV": 3.06, "polarisation_of_plasmon_and_onset": "in the direction in which the crystal conducts best", "lowest_plasmon_eV": 10.81, "interband_onset_eV": null, "reflectance_percent": {"450 nm": 43, "550 nm": 48, "633 nm": 51, "650 nm": 51}, "permittivity_at_633_nm": {"ε1": -0.42, "ε2": 17}, "interband_ε2": {"0.5 eV": 67, "0.75 eV": 38, "1 eV": 25, "1.25 eV": 21, "1.5 eV": 19, "2 eV": 16, "3 eV": 12, "5 eV": 7.3}, "plasmonic_quality_−ε1/ε2_at_633_nm": 0.03, "colour_CIELAB": {"L*": 75, "a*": 2, "b*": 5, "C*": 5}, "sunlight_absorbed_by_an_opaque_piece_percent": 45, "daylight_through_a_10_nm_film_percent": 31, "width_of_hyperbolic_range_eV": 0.0, "absorption_of_a_small_sphere_in_water_um2_per_um3": {"400 to 700 nm": 18, "700 to 1350 nm": 6.8}, "mean_interband_ε2_from_800_to_2500_nm": 30}, "structure": {"cell": {"a": 5.443, "b": 13.052, "c": 5.412, "beta": 120.01}, "sites": [["La", "4e", 0, 0.1231, 0.25], ["Cu", "4e", 0, 0.4978, 0.25], ["Au", "8f", 0.1777, 0.3403, 0.0913]], "relaxed_in": "r²SCAN", "starting_structure": "a calculated one from the Alexandria database"}, "ground_state": {"method": "r²SCAN", "program": "dft", "energy_above_hull_meV_per_atom": 65, "magnetic_order": "none"}, "notes_on_the_results": {"notes": ["The free electrons' plasma energy is 3.57 eV (4.1 at 8° from c, 3.5 along b and 3.1 nearly perpendicular to the bc plane). The plasmon is given for light polarised in the direction in which the crystal conducts best. That polarisation's ε₁ first rises through zero at 2.17 eV, but with an ε₂ of 12 that is too damped to count as a plasmon. The lowest zero that is sharp, or has little loss, is the plasmon at 10.81 eV.", "For light polarised in the direction in which the crystal conducts best, the ε₂ of the transitions between bands is already over 1 at 0.3 eV, the lowest energy that is looked at, so no onset is given. A clear window, in which it stays under 1 just above the plasmon, is looked for only where the plasmon lies under 5 eV.", "At 633 nm, by axis, ε is −1.4 + 19i along b, −0.81 + 15i at 10° from c and 0.99 + 15i at 20° from a. Depending on the polarisation, the reflectance runs from 47 to 54%, a contrast of 8 points by the unrounded values.", "The absorption of a small sphere of it in water has no strong, clear peak between 0.5 and 5 eV, but rises to 62 μm² per μm³ by 5 eV. The sphere's plasmon needs ε₁ near −3.5 and a small ε₂.", "From 0.99 eV to 3.86 eV, ε₁ is negative for one polarisation and positive for another, and that is the widest of several such stretches. But to count as hyperbolic it has to be larger in size than ε₂ in both, and no such range is 0.05 eV wide. Within that stretch it comes nearest at 2.40 eV, where ε is −2.9 + 14i along b and 3.7 + 11i at 27° from a."]}, "run_times": {"this_property": ["r²SCAN single point with independent-particle optics (8 atoms, 384 k-points, 192-point k-mesh for the optics, 142 bands, k·p interpolation between the k-points): 2.4 min on 4 vCPUs (AMD EPYC)."]}}